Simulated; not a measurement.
{"material": "amorphous C₇₄Si₂₆ at 2.284 g/cm³", "family": "covalent amorphous films", "design": {"base": "C", "second": "Si", "second_percent": 26, "third": null, "third_percent": 0, "fourth": null, "fourth_percent": 0, "packing": 80}, "nominal_atomic_percent": {"C": 74.0, "Si": 26.0}, "method": "One cell of this glass, which learned potentials quenched from the melt and DFT then relaxed. One cell's values scatter about the glass's. Springs hindered gas molecules from forming while it was hot, and where there is Si they also hinder any O from bonding to C or H. The density is an input. So fast a quench leaves far more dangling bonds than a real film has, and the composition may really crystallise or unmix. VASP then calculated the cells in r²SCAN+rVV10 at one k-point, without spin. A cell counts as relaxed if no force is over 0.15 eV/Å. A learned potential proposes how the ions follow a strain or a field, and directions in which it slides are pinned. That can leave one cell's modulus a fifth too high. The moduli are Voigt's averages, an upper bound. Neighbours are counted within 0.4 Å of the sum of their covalent radii but not across four-membered rings, and their means are over the atoms other than hydrogen. The mean bond length averages each kind of bond's median, and leaves out bonds to hydrogen. The formation energy is from the elements' crystals and molecules, whose runs had their own cutoff and k-meshes, with no correction. The electrons' responses are plain r²SCAN's. The spectrum is of independent electrons on a finer mesh, with the empty bands raised by HSE06's shift. The index is at 633 nm, from ε∞ in a finite field, with that spectrum's dispersion. A defect's absorption can pull a cell's index below √ε∞.", "check_against_measurements": {"summary": "Against measurements on deposited films, at their measured densities, this method's mean error, and its root-mean-square error in a change, were: Young's modulus 15% high and 31% (9 cases, and 4 with no value); index 31% high and 76% (10 cases, and 7 with no value); dielectric constant κ 4% low and 23% (13 cases, and 1 with no value). Over amorphous materials of all sorts, they were 1% high and 2% for 50 bond lengths, and 1% high and 13% for 53 coordination numbers. The index did no better than predicting no change. No formation energy or thermal conductivity was compared.", "properties": {"Young's modulus": {"bar": "missed, with an error in a change of 31%, against a bar of 22% and 143% for predicting no change", "least_change_taken_as_resolved": "37%"}, "dielectric constant κ": {"bar": "missed, with an error in a change of 23%, against a bar of 15% and 40% for predicting no change", "least_change_taken_as_resolved": "27%"}, "mean bond length": {"bar": "missed, with an error in a change of 2.7% among films, against a bar of 2% and 22% for predicting no change", "least_change_taken_as_resolved": "4%"}, "mean coordination number": {"bar": "missed, with an error in a change of 13% (15% among films), against a bar of 10% and 69% for predicting no change", "least_change_taken_as_resolved": "17%"}}, "failed": {"refractive index": "an error in a change of 76%, against a bar of 3.5% and 18% for predicting no change"}}, "atoms_in_the_cell": {"C": 74, "Si": 26}, "density_g_per_cm3": 2.284, "youngs_modulus_gpa": 208.496, "mean_coordination": 3.46, "mean_bond_length_angstrom": 1.735, "formation_energy_ev_per_atom": 0.543, "pressure_gpa": -5.874, "bulk_modulus_gpa": 129.427, "shear_modulus_gpa": 84.65, "failures": [], "structure_from_the_learned_potential": {"cubic_cell_side_angstrom": 10.558, "positions_angstrom": {"C": [[4.732, 5.521, 6.75], [8.912, 2.198, 6.351], [4.681, 5.429, 9.198], [3.984, 4.399, 3.173], [9.367, 6.093, 10.53], [2.267, 8.931, 1.391], [2.466, 7.558, 4.286], [0.327, 6.067, 10.437], [10.065, 4.295, 9.094], [5.046, 0.792, 1.071], [2.436, 9.656, 7.354], [3.225, 9.62, 0.636], [0.273, 5.334, 3.41], [7.489, 8.406, 3.268], [1.491, 9.669, 2.306], [9.941, 8.682, 6.217], [1.405, 0.518, 2.119], [9.516, 4.762, 2.998], [2.693, 2.555, 2.281], [3.596, 1.083, 6.976], [1.662, 8.813, 8.421], [2.053, 9.337, 5.908], [0.199, 2.659, 2.334], [5.624, 10.38, 9.252], [6.006, 1.479, 4.208], [3.609, 3.484, 7.665], [1.113, 7.693, 3.769], [10.278, 3.144, 8.33], [2.212, 3.695, 8.174], [3.273, 6.459, 3.926], [3.677, 0.379, 1.142], [2.577, 7.96, 9.422], [7.409, 0.947, 0.144], [2.872, 8.369, 5.405], [3.995, 9.341, 7.383], [9.198, 9.824, 6.865], [6.975, 3.221, 2.275], [8.36, 7.97, 2.376], [3.964, 6.643, 6.996], [0.668, 5.082, 9.489], [9.483, 0.544, 1.745], [4.543, 9.52, 8.938], [1.215, 1.354, 7.65], [10.362, 8.722, 0.198], [3.721, 8.867, 9.982], [4.683, 6.485, 4.039], [6.663, 8.881, 4.171], [0.197, 6.614, 4.045], [8.369, 1.322, 1.295], [4.523, 0.053, 6.801], [0.583, 8.975, 3.223], [6.805, 3.572, 6.267], [2.825, 5.19, 3.352], [9.175, 2.148, 7.86], [4.073, 8.033, 6.327], [3.947, 3.111, 2.609], [5.196, 5.166, 3.596], [4.745, 4.507, 7.986], [8.322, 2.652, 1.964], [2.344, 0.611, 7.421], [1.093, 2.753, 7.991], [1.926, 4.924, 8.813], [2.628, 1.166, 1.814], [0.138, 1.236, 2.156], [1.475, 3.296, 2.556], [7.549, 4.992, 9.15], [1.526, 4.654, 3.069], [9.529, 3.368, 2.406], [8.156, 3.246, 5.624], [5.97, 0.362, 6.718], [6.615, 0.168, 8.157], [8.863, 5.005, 9.587], [6.028, 0.433, 0.065], [4.056, 2.426, 6.893]], "Si": [[8.435, 4.998, 4.753], [4.844, 5.613, 0.463], [5.468, 2.046, 2.441], [9.225, 7.847, 9.531], [7.138, 7.196, 7.009], [6.57, 3.735, 8.143], [5.604, 7.711, 5.175], [7.534, 1.664, 8.934], [6.442, 4.989, 2.091], [6.018, 5.094, 5.4], [9.095, 0.605, 5.426], [0.55, 9.883, 9.577], [0.202, 7.684, 7.658], [7.58, 2.447, 3.927], [6.787, 10.544, 4.996], [0.432, 9.667, 5.007], [7.822, 9.217, 8.002], [9.704, 9.197, 1.861], [8.511, 6.145, 1.786], [5.328, 7.929, 0.495], [3.154, 6.352, 8.664], [9.632, 6.871, 5.577], [1.336, 7.624, 0.287], [10.127, 0.535, 7.949], [5.651, 2.144, 5.985], [6.317, 6.46, 9.202]]}}, "structure_relaxed_by_dft": {"cubic_cell_side_angstrom": 10.558, "positions_angstrom": {"C": [[4.717, 5.525, 6.732], [8.882, 2.198, 6.361], [4.677, 5.445, 9.187], [3.997, 4.377, 3.188], [9.371, 6.102, 10.548], [2.275, 8.935, 1.404], [2.474, 7.556, 4.264], [0.341, 6.068, 10.463], [10.069, 4.307, 9.107], [5.06, 0.764, 1.108], [2.412, 9.656, 7.342], [3.226, 9.625, 0.633], [0.295, 5.325, 3.372], [7.503, 8.382, 3.283], [1.498, 9.657, 2.327], [9.969, 8.683, 6.265], [1.397, 0.511, 2.144], [9.535, 4.78, 2.954], [2.697, 2.543, 2.28], [3.574, 1.082, 6.921], [1.66, 8.83, 8.431], [2.033, 9.316, 5.903], [0.196, 2.656, 2.307], [5.603, 10.401, 9.247], [5.99, 1.464, 4.222], [3.587, 3.489, 7.645], [1.117, 7.687, 3.72], [10.267, 3.159, 8.329], [2.199, 3.71, 8.149], [3.272, 6.446, 3.908], [3.692, 0.358, 1.175], [2.584, 7.978, 9.44], [7.39, 0.984, 0.129], [2.865, 8.361, 5.39], [3.981, 9.351, 7.392], [9.174, 9.86, 6.823], [6.98, 3.199, 2.291], [8.366, 7.935, 2.376], [3.951, 6.645, 6.964], [0.675, 5.091, 9.494], [9.457, 0.537, 1.757], [4.525, 9.55, 8.934], [1.202, 1.366, 7.624], [10.368, 8.737, 0.21], [3.746, 8.862, 10.003], [4.689, 6.482, 4.021], [6.7, 8.873, 4.196], [0.247, 6.586, 4.066], [8.36, 1.334, 1.287], [4.514, 0.049, 6.788], [0.573, 8.948, 3.203], [6.809, 3.558, 6.266], [2.835, 5.179, 3.344], [9.161, 2.174, 7.888], [4.047, 8.047, 6.314], [3.956, 3.093, 2.619], [5.212, 5.148, 3.605], [4.73, 4.508, 7.954], [8.329, 2.672, 1.925], [2.321, 0.62, 7.368], [1.075, 2.77, 7.971], [1.925, 4.935, 8.81], [2.625, 1.148, 1.841], [0.126, 1.231, 2.15], [1.48, 3.288, 2.533], [7.54, 4.972, 9.187], [1.538, 4.641, 3.042], [9.536, 3.386, 2.371], [8.171, 3.286, 5.613], [5.963, 0.37, 6.73], [6.615, 0.177, 8.158], [8.867, 5.004, 9.606], [6.035, 0.417, 0.072], [4.039, 2.43, 6.873]], "Si": [[8.451, 5.04, 4.811], [4.885, 5.638, 0.464], [5.484, 2.023, 2.473], [9.245, 7.829, 9.53], [7.08, 7.206, 7.018], [6.554, 3.753, 8.151], [5.576, 7.731, 5.187], [7.517, 1.707, 8.904], [6.439, 4.967, 2.111], [6.041, 5.082, 5.4], [9.073, 0.655, 5.393], [0.541, 9.898, 9.575], [0.218, 7.682, 7.665], [7.636, 2.365, 3.941], [6.781, 10.541, 5.031], [0.411, 9.666, 5.016], [7.811, 9.223, 7.984], [9.678, 9.186, 1.853], [8.525, 6.116, 1.802], [5.335, 7.93, 0.525], [3.158, 6.371, 8.659], [9.745, 6.821, 5.629], [1.343, 7.616, 0.308], [10.107, 0.549, 7.95], [5.657, 2.134, 5.989], [6.334, 6.447, 9.233]]}}, "run_times": ["melt and quenches on learned NEPs in LAMMPS, and an anneal on PET-MAD-S 1.6, 6 runs (100 atoms): 6,305 to 7,276 s each on 4 vCPUs (AMD EPYC).", "r²SCAN+rVV10 relaxation in VASP, 6 runs (100 atoms): 384 to 872 s each on 16 vCPUs (AMD EPYC).", "r²SCAN response to a field in VASP, with no result, 3 runs: 92 to 97 s each on 16 vCPUs (AMD EPYC).", "r²SCAN+rVV10 elastic constants in VASP, 6 runs (100 atoms): 699 to 1,210 s each on 16 vCPUs (AMD EPYC, Intel Xeon).", "HSE06 levels in VASP, 4 runs (100 atoms): 81 to 232 s each on 16 vCPUs (AMD EPYC, Intel Xeon).", "r²SCAN optical spectrum in VASP, 4 runs (100 atoms): 422 to 500 s each on 16 vCPUs (AMD EPYC).", "r²SCAN response to a field in VASP (100 atoms): 3,805 s on 16 vCPUs (AMD EPYC).", "r²SCAN+rVV10 force constants in VASP (100 atoms): 713 s on 16 vCPUs (AMD EPYC)."]}